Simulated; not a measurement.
{"formula": "HfZnIn2", "space_group": "P4/mmm", "property": "relaxed structure and formation energy", "method": {"name": "r²SCAN", "program": "dft", "known_error": "On alloys and other crystals with few anions or none in our tests, it missed measured formation enthalpies by 0.05 eV per atom and volumes by 1.5% on average. Its competing phases and elements may have used any of our builds. Put on one zero, their energies agreed within 0.13 meV per atom in nine of ten, but about one magnetic run in fifty ended in another state."}, "notes": ["A learned potential took the relaxation's first steps, and DFT finished it. No distortion of lower symmetry was looked for, except any that an order of spins or orbitals brings, so the crystal may be unstable against one.", "The values with spin–orbit coupling rest on a further run, with no atom moved. All the others leave it out.", "The hull is built from a list of measured and predicted phases of these elements, in the same method. Most of those were relaxed by a learned potential and then loosely by DFT, which in a few left the potential's cell as it was.", "In our tests the cohesive energies of 22 transition metals missed by 0.4 eV per atom on average, and a compound carries its elements' errors in proportion.", "The states at the Fermi level are averaged over about 0.1 eV.", "The formation energy is relative to hcp Hf, hcp Zn and tetragonal In.", "Our list of phases has no other structure of this formula, so none was compared."], "values": {"formation_energy_eV_per_atom": -0.2, "energy_above_hull_meV_per_atom": 35, "cohesive_energy_eV_per_atom": 3.36, "band_gap_eV": 0.0, "states_at_fermi_level_per_eV_per_atom": 0.27, "unenhanced_sommerfeld_coefficient_mJ_per_K2_per_mol_of_atoms": 0.65, "density_g_per_cm3": 9.98, "volume_Å3_per_atom": 19.7, "magnetic_order": "none", "formation_energy_with_spin_orbit_eV_per_atom": -0.203, "band_gap_with_spin_orbit_eV": 0.0, "states_at_fermi_level_with_spin_orbit_per_eV_per_atom": 0.28, "dimensions_of_bonding": 3, "is_polar": false, "nearest_neighbours_Å": {"Hf–In": 3.03, "Zn–In": 3.03}, "neighbours": {"Hf": "8 In at 3.03 Å and 4 Zn at 3.04 Å [cuboctahedron]", "Zn": "8 In at 3.03 Å and 4 Hf at 3.04 Å [cuboctahedron]", "In": "4 Hf at 3.03 Å, 4 Zn at 3.03 Å and 4 In at 3.04 Å [cuboctahedron]"}, "lowest_mixture_of_other_formulas": [{"formula": "Hf2In5", "space_group": "P4/mbm", "share_of_atoms": 0.627, "formation_energy_eV_per_atom": -0.251, "structure_is_from": "the Materials Project"}, {"formula": "HfZn2In", "space_group": "P4/mmm", "share_of_atoms": 0.209, "formation_energy_eV_per_atom": -0.251, "structure_is_by_analogy": true}, {"formula": "Hf5Zn39", "space_group": "C2/m", "share_of_atoms": 0.164, "formation_energy_eV_per_atom": -0.155, "structure_is_by_analogy": true}], "energy_above_that_mixture_meV_per_atom": 35}, "structure": {"cell": {"a": 4.299, "c": 4.264}, "sites": [["Hf", "1a", 0, 0, 0], ["Zn", "1c", 0.5, 0.5, 0], ["In", "2e", 0, 0.5, 0.5]], "relaxed_in": "r²SCAN", "before_relaxation": {"source": "a calculated one from the Alexandria database", "space_group": "P4/mmm", "cell": {"a": 4.345, "c": 4.3}, "sites": [["Hf", "1a", 0, 0, 0], ["Zn", "1c", 0.5, 0.5, 0], ["In", "2e", 0, 0.5, 0.5]]}}, "notes_on_the_results": {"notes": ["The relaxed crystal is itself among the listed phases, one built by analogy with a form of HfZnAl₂.", "No lower state came from starting with parallel spins."]}, "run_times": {"relaxation_and_ground_state": ["The learned potential PET-MAD, first guess at the structure, which DFT may not use (4 atoms): 13 s on 4 vCPUs (Intel Xeon).", "r²SCAN single point, 4 runs (4 atoms): from 8 s (392 k-points, spin-polarised, light settings) to 9 s (108 k-points, spin-polarised) on 4 vCPUs (Intel Xeon), summing to 33 s.", "r²SCAN relaxation (4 atoms, 432 k-points, 4 steps): 9 s on 4 vCPUs (AMD EPYC).", "r²SCAN relaxation (4 atoms, 2,662 k-points, 5 steps): 11 s on 16 vCPUs (AMD EPYC).", "r²SCAN single point with band energies (4 atoms, 588 k-points, bands at 258 k-points): 10 s on 4 vCPUs (AMD EPYC).", "r²SCAN single point with density of states (4 atoms, 2,000 k-points): 13 s on 4 vCPUs (AMD EPYC).", "r²SCAN+SOC single point with density of states (4 atoms, 2,000 k-points): 19 s on 16 vCPUs (AMD EPYC).", "Together these used 13 vCPU-minutes."]}}